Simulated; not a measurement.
{"material": "amorphous SiO₂/largely crystalline HfO₂ with an oxide layer of 75% Ga and 25% Ge", "family": "dipole layers between amorphous silica and largely crystalline hafnia", "design": {"dopant": "Ge", "codopant": "Ga", "share": 75}, "added_cations_1e14_per_cm2": {"Ga": 5.44, "Ge": 1.81}, "method": "Learned potentials made this structure. NEP89 quenched the two films, and PET-MAD relaxed them, and then, with every mass set to 25 u, melted the middle of the stack at 5000 K, held it at 3200 K for 4.5 ps, cooled it to 1400 K in 9 ps and then to 100 K, and relaxed it. r²SCAN at 500 eV (PAW, Γ point, dipole correction) then relaxed it for up to 12 steps, towards 0.12 eV/Å. Atoms tagged 0 stayed where the potentials put them, and those tagged 2 moved as one body. The undoped stacks' and crystalline oxides' values were calculated beforehand in the DFT code, with the same PAW files. A threshold shift is the vacuum step of a blank, which is the same stack with a layer of HfO₂, less this stack's.", "check_against_measurements": "This method missed its check: for six elements, differences between mean shifts were 0.32 V off, where 0.25 was allowed and predicting no change gives 0.44. That supports a large change's direction, and not its size. The other quantities are unchecked. No measured shift was compared for Ga. No measured shift was compared for Ge.", "limits": "There is no silicon channel, gate metal or fixed charge, and the layer was put at the interface by hand. The potentials have no explicit long-range electrostatics. PET-MAD's energies favour large dipoles more than r²SCAN's do, so it probably exaggerates differences between layers. The slab's free faces can set its gap. The melt's height is fixed by an assumed volume for each oxide, which the added thickness mostly repeats.", "note": "This is one small glass. Its step scatters from glass to glass by 0.6 to 1.2 V, depending on the layer, so only the mean of many is a prediction. A state's shares are as the DFT code divides it among the atoms, and another division would give other shares.", "zero_of_the_shifts": "The blank only adds HfO₂ to HfO₂, which should shift nothing, yet its vacuum step lies 0.26 ± 0.05 V from that of the stack with no layer, for an unknown cause. So the zero of these shifts is unsure by about that much, and those from the blank were mostly more negative than the measured ones.", "threshold_shift_of_all_cells_V": {"mean": 0.175, "standard_error": 0.072, "cells": 128, "mean_from_the_stack_with_no_layer": 0.44}, "r2SCAN": {"vacuum_step_hafnia_less_silica_eV": -2.064, "slab_gap_eV": 4.139, "highest_filled_state_shares": {"Si": 0.02, "O": 0.95, "Hf": 0.01, "Ga": 0.01, "Ge": 0.0}, "lowest_empty_state_shares": {"Si": 0.0, "O": 0.45, "Hf": 0.45, "Ga": 0.08, "Ge": 0.01}, "threshold_shift_V": 0.659, "largest_force_left_eV_per_angstrom": 0.109, "dopants": {"Ga": {"effective_coordination_number": 3.86, "oxygen_bond_angstrom": 1.839, "share_of_its_oxygens_on_Si": 0.45, "share_of_its_oxygens_on_Hf": 0.64}, "Ge": {"effective_coordination_number": 4.41, "oxygen_bond_angstrom": 1.795, "share_of_its_oxygens_on_Si": 0.11, "share_of_its_oxygens_on_Hf": 0.78}}, "Si_O_Si_bridges": 42, "oxygens_on_one_Si": 12, "O_O_bonds": 0}, "structure_from_the_learned_potentials": {"cell_angstrom": [10.5, 10.5, 29.0], "elements": "Si O Si O O Si Si O Si O O O O Si O Si O O O O Si O Si O O Si Si Si O O O O Si O O Si O O O Si O O O Si O Si O O O O O O O Si Si O O O O O O O Si Si Si O Si O O Si O O O Hf O O O Hf Hf O Hf O O O O O O O O O O Hf O O O Hf O O O Hf O O O O O Hf O O O Hf O Hf O Hf Hf O Hf O O O O O Hf Hf O Hf Hf O O O Hf O Hf Hf O O Hf O O O Hf O Hf Hf O Ga Ge O Ga O O O Ga O O O O Ga Ge O O Ga Ga O O", "tags": "000011000110111111111010000111101010110101001101010011001110000000001100122111212212122122211111112122112221221221221211122211112212211221222111111111111111111111111", "positions_angstrom": [[4.75, 7.036, 8.828], [2.42, 5.132, 6.082], [0.911, 1.338, 6.347], [9.968, 1.146, 5.578], [8.193, 10.162, 11.84], [7.273, 5.614, 9.541], [4.015, 5.354, 6.46], [6.361, 6.863, 9.038], [9.177, 10.267, 6.011], [10.313, 7.493, 10.115], [5.436, 0.994, 12.332], [8.077, 5.046, 8.18], [3.019, 4.058, 15.397], [4.206, 0.922, 11.247], [6.288, 4.827, 10.617], [1.382, 8.506, 13.488], [2.89, 4.544, 10.49], [9.635, 0.643, 13.808], [4.566, 0.96, 9.679], [1.932, 8.893, 9.751], [1.698, 4.891, 9.47], [4.184, 5.686, 8.068], [3.017, 8.563, 10.919], [8.884, 2.545, 8.292], [4.571, 6.675, 5.671], [6.017, 2.934, 6.434], [1.333, 4.062, 6.675], [8.298, 1.025, 10.962], [2.387, 7.974, 12.308], [6.03, 6.678, 12.777], [3.55, 9.983, 11.475], [9.097, 10.41, 7.651], [1.793, 3.646, 14.44], [2.568, 8.235, 5.691], [3.296, 2.195, 11.597], [8.727, 3.839, 7.319], [0.046, 9.02, 12.728], [7.086, 1.116, 9.891], [7.56, 3.459, 6.23], [9.931, 6.117, 10.937], [10.188, 4.301, 6.682], [7.148, 4.385, 13.245], [1.618, 2.688, 5.841], [0.97, 7.788, 9.043], [1.829, 6.407, 8.936], [9.141, 9.761, 13.1], [4.386, 8.223, 7.767], [2.034, 3.977, 12.896], [6.209, 0.022, 7.686], [9.673, 0.836, 10.093], [0.701, 8.116, 7.509], [10.209, 9.089, 5.49], [0.266, 4.872, 10.254], [3.27, 3.801, 11.858], [6.171, 10.5, 6.056], [0.667, 1.459, 7.946], [8.38, 6.049, 10.595], [4.614, 4.411, 12.499], [4.114, 7.538, 10.263], [5.818, 1.536, 5.595], [7.659, 10.104, 5.481], [1.819, 3.884, 8.197], [4.148, 8.184, 6.145], [5.887, 1.155, 8.796], [1.2, 8.951, 6.205], [4.926, 4.071, 6.042], [9.696, 1.158, 8.537], [5.078, 9.391, 5.555], [10.056, 6.078, 12.52], [6.094, 5.114, 12.258], [1.77, 10.483, 6.216], [5.759, 2.565, 8.005], [2.684, 0.53, 17.194], [4.296, 2.455, 23.095], [0.296, 9.458, 21.507], [9.836, 0.333, 19.327], [4.185, 2.822, 18.217], [3.645, 9.56, 15.926], [6.962, 7.705, 21.992], [4.24, 1.059, 15.236], [4.298, 5.953, 23.094], [3.153, 0.705, 23.517], [7.662, 9.234, 17.772], [5.595, 7.703, 23.464], [9.327, 6.122, 15.848], [0.298, 5.957, 21.506], [5.546, 9.457, 21.508], [1.682, 6.109, 17.831], [0.343, 4.204, 23.461], [8.072, 2.455, 21.703], [8.074, 5.955, 21.701], [2.978, 9.903, 18.92], [6.726, 7.656, 19.875], [9.447, 5.339, 18.187], [6.826, 1.797, 17.576], [5.591, 6.021, 19.429], [9.579, 7.726, 18.864], [1.752, 0.736, 19.834], [8.402, 4.205, 23.514], [9.941, 4.052, 16.716], [5.543, 2.456, 21.508], [3.154, 7.706, 23.516], [1.569, 2.079, 14.89], [1.43, 7.987, 19.869], [0.293, 2.454, 21.504], [9.548, 2.454, 23.091], [3.152, 4.206, 23.519], [4.275, 5.638, 17.936], [5.594, 4.204, 23.464], [9.55, 9.454, 23.095], [7.035, 0.625, 19.795], [9.547, 5.954, 23.092], [0.346, 0.706, 23.464], [8.587, 0.608, 17.81], [1.711, 4.205, 21.991], [2.824, 9.456, 21.704], [3.096, 2.461, 16.646], [5.546, 5.954, 21.507], [9.357, 2.614, 18.181], [0.436, 4.435, 14.886], [1.146, 4.186, 19.894], [8.404, 0.707, 23.519], [4.298, 9.455, 23.093], [6.961, 0.705, 21.993], [8.254, 8.753, 13.989], [0.436, 6.093, 19.316], [8.329, 7.157, 17.257], [5.63, 3.979, 15.858], [2.821, 2.456, 21.706], [2.825, 5.954, 21.704], [5.674, 2.236, 19.316], [5.594, 0.707, 23.466], [1.71, 0.704, 21.989], [5.398, 5.858, 16.198], [4.907, 9.594, 17.443], [8.073, 9.455, 21.711], [1.713, 7.705, 21.99], [6.877, 1.557, 14.523], [8.404, 7.702, 23.518], [0.345, 7.706, 23.463], [6.96, 4.205, 21.99], [6.356, 4.164, 19.826], [6.017, 9.438, 19.127], [0.53, 2.334, 19.271], [1.904, 9.766, 14.492], [6.636, 7.946, 13.949], [3.118, 7.096, 17.696], [1.13, 7.338, 14.548], [10.324, 6.143, 14.282], [1.232, 3.042, 17.437], [4.543, 0.44, 19.559], [6.792, 7.172, 15.632], [10.389, 9.143, 19.696], [8.42, 2.323, 11.883], [5.328, 9.376, 14.356], [3.931, 7.341, 16.05], [4.119, 7.848, 19.158], [0.511, 0.563, 15.006], [5.461, 0.625, 14.032], [2.325, 8.691, 17.37], [6.786, 6.013, 17.776], [6.846, 2.721, 16.026], [8.004, 2.818, 13.537], [9.965, 0.342, 16.49], [8.562, 3.214, 15.445]]}, "structure_after_r2SCAN": {"cell_angstrom": [10.5, 10.5, 29.0], "elements": "Si O Si O O Si Si O Si O O O O Si O Si O O O O Si O Si O O Si Si Si O O O O Si O O Si O O O Si O O O Si O Si O O O O O O O Si Si O O O O O O O Si Si Si O Si O O Si O O O Hf O O O Hf Hf O Hf O O O O O O O O O O Hf O O O Hf O O O Hf O O O O O Hf O O O Hf O Hf O Hf Hf O Hf O O O O O Hf Hf O Hf Hf O O O Hf O Hf Hf O O Hf O O O Hf O Hf Hf O Ga Ge O Ga O O O Ga O O O O Ga Ge O O Ga Ga O O", "tags": "000011000110111111111010000111101010110101001101010011001110000000001100122111212212122122211111112122112221221221221211122211112212211221222111111111111111111111111", "positions_angstrom": [[4.75, 7.036, 8.828], [2.42, 5.132, 6.082], [0.911, 1.338, 6.347], [9.968, 1.146, 5.578], [8.146, 10.045, 11.765], [7.25, 5.587, 9.513], [4.015, 5.354, 6.46], [6.361, 6.863, 9.038], [9.177, 10.267, 6.011], [10.291, 7.451, 10.08], [5.398, 0.924, 12.184], [8.077, 5.046, 8.18], [2.936, 3.839, 15.245], [4.135, 0.818, 11.145], [6.295, 4.681, 10.524], [1.296, 8.229, 13.357], [2.862, 4.53, 10.454], [9.638, 0.415, 13.71], [4.534, 0.838, 9.595], [1.921, 8.897, 9.74], [1.673, 4.895, 9.444], [4.184, 5.686, 8.068], [2.993, 8.489, 10.889], [8.884, 2.545, 8.292], [4.571, 6.675, 5.671], [6.017, 2.934, 6.434], [1.333, 4.062, 6.675], [8.298, 0.933, 10.931], [2.333, 7.771, 12.188], [5.936, 6.464, 12.628], [3.506, 9.891, 11.499], [9.097, 10.41, 7.651], [1.731, 3.377, 14.285], [2.568, 8.235, 5.691], [3.195, 2.076, 11.439], [8.727, 3.839, 7.319], [-0.049, 8.756, 12.631], [7.072, 1.115, 9.893], [7.56, 3.459, 6.23], [9.888, 6.066, 10.874], [10.188, 4.301, 6.682], [6.985, 4.18, 13.242], [1.618, 2.688, 5.841], [0.97, 7.788, 9.043], [1.844, 6.417, 8.951], [9.082, 9.562, 13.011], [4.386, 8.223, 7.767], [1.956, 3.829, 12.776], [6.209, 0.022, 7.686], [9.677, 0.775, 10.078], [0.701, 8.116, 7.509], [10.209, 9.089, 5.49], [0.211, 4.841, 10.154], [3.193, 3.666, 11.749], [6.171, 10.5, 6.056], [0.667, 1.459, 7.946], [8.322, 6.045, 10.594], [4.561, 4.195, 12.403], [4.121, 7.508, 10.255], [5.818, 1.536, 5.595], [7.659, 10.104, 5.481], [1.819, 3.884, 8.197], [4.148, 8.184, 6.145], [5.887, 1.155, 8.796], [1.2, 8.951, 6.205], [4.926, 4.071, 6.042], [9.696, 1.158, 8.537], [5.078, 9.391, 5.555], [10.024, 5.928, 12.448], [6.023, 4.911, 12.149], [1.77, 10.483, 6.216], [5.759, 2.565, 8.005], [2.706, 0.146, 16.898], [4.283, 1.881, 22.785], [0.282, 8.885, 21.197], [9.798, -0.208, 19.086], [4.076, 2.322, 18.1], [3.632, 9.17, 15.626], [6.948, 7.131, 21.682], [4.234, 0.708, 15.0], [4.285, 5.38, 22.784], [3.139, 0.132, 23.207], [7.625, 8.722, 17.506], [5.582, 7.13, 23.154], [9.288, 5.803, 15.708], [0.284, 5.383, 21.196], [5.533, 8.884, 21.198], [1.633, 5.648, 17.499], [0.33, 3.631, 23.151], [8.058, 1.881, 21.393], [8.061, 5.381, 21.391], [2.962, 9.454, 18.566], [6.711, 7.048, 19.51], [9.386, 4.806, 18.025], [6.784, 1.259, 17.355], [5.558, 5.423, 19.079], [9.548, 7.195, 18.614], [1.72, 0.191, 19.536], [8.389, 3.631, 23.204], [9.902, 3.582, 16.558], [5.53, 1.882, 21.198], [3.141, 7.132, 23.206], [1.633, 1.78, 14.644], [1.414, 7.424, 19.574], [0.279, 1.88, 21.194], [9.534, 1.88, 22.781], [3.138, 3.632, 23.209], [4.209, 5.161, 17.592], [5.58, 3.63, 23.154], [9.537, 8.88, 22.785], [7.008, 0.049, 19.519], [9.534, 5.38, 22.782], [0.332, 0.132, 23.154], [8.558, 0.1, 17.587], [1.698, 3.631, 21.681], [2.811, 8.882, 21.394], [3.232, 2.125, 16.344], [5.533, 5.381, 21.197], [9.321, 2.107, 17.966], [0.322, 4.067, 14.718], [1.171, 3.645, 19.596], [8.391, 0.133, 23.209], [4.285, 8.882, 22.783], [6.948, 0.131, 21.683], [8.164, 8.564, 13.885], [0.439, 5.568, 19.028], [8.194, 6.666, 17.086], [5.316, 3.301, 15.797], [2.808, 1.882, 21.396], [2.812, 5.38, 21.394], [5.627, 1.682, 19.059], [5.581, 0.133, 23.156], [1.697, 0.131, 21.679], [5.293, 5.321, 15.822], [4.893, 9.159, 17.138], [8.06, 8.882, 21.401], [1.699, 7.131, 21.68], [6.89, 1.194, 14.335], [8.39, 7.128, 23.208], [0.332, 7.133, 23.153], [6.947, 3.631, 21.68], [6.349, 3.603, 19.531], [5.958, 8.873, 18.832], [0.547, 1.807, 18.952], [1.876, 9.483, 14.306], [6.607, 7.658, 13.821], [3.078, 6.638, 17.346], [1.12, 7.053, 14.423], [10.319, 5.844, 14.198], [1.198, 2.577, 17.148], [4.524, -0.106, 19.315], [6.699, 6.726, 15.417], [10.377, 8.604, 19.397], [8.477, 2.225, 11.855], [5.285, 9.068, 14.088], [3.924, 6.874, 15.724], [4.102, 7.387, 18.805], [0.548, 0.281, 14.857], [5.464, 0.317, 13.802], [2.308, 8.248, 17.029], [6.703, 5.345, 17.404], [6.756, 2.267, 15.881], [7.924, 2.641, 13.467], [10.01, -0.058, 16.322], [8.41, 2.931, 15.324]]}, "run_times": ["melt and quench of 2 cells with the learned potential PET-MAD, 64 runs (165 atoms): 2,608 to 5,691 s each on 4 vCPUs (AMD EPYC, Intel Xeon).", "r²SCAN relaxation, 128 runs (165 atoms): 103 to 816 s each on 16 vCPUs (AMD EPYC, Intel Xeon).", "HSE06 single point, 4 runs (165 atoms): 396 to 759 s each on 16 vCPUs (AMD EPYC)."]}